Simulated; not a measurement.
{"formula": "YRuRhSn", "space_group": "F-43m", "property": "band gap", "method": {"name": "HSE06, without phonons or spin–orbit coupling, but for the values that name the coupling", "program": "dft", "known_error": "In our tests HSE06 closed several narrow gaps, of up to 0.3 eV, and an optical one of 0.75 eV. A zero can also be false where the real crystal has a lower symmetry."}, "structure": {"cell": {"a": 6.576}, "sites": [["Y", "4a", 0, 0, 0], ["Ru", "4c", 0.25, 0.25, 0.25], ["Rh", "4d", 0.75, 0.75, 0.75], ["Sn", "4b", 0.5, 0.5, 0.5]], "relaxed_in": "r²SCAN", "starting_structure": "a calculated one from the Alexandria database"}, "values": {"band_gap_eV": 0.0, "band_gap_with_spin_orbit_eV": 0.0}, "ground_state": {"method": "r²SCAN", "program": "dft", "energy_above_hull_meV_per_atom": 76, "band_gap_eV": 0.0, "band_gap_with_spin_orbit_eV": 0.0, "magnetic_order": "none"}, "notes_on_the_results": {"notes": ["When HSE06 is made self-consistent with spin–orbit coupling, there is still no gap."]}, "run_times": {"this_property": ["HSE06 single point with band energies (4 atoms, 6×6×6 k-mesh, bands at 3 k-points): 14 s on 16 vCPUs (AMD EPYC).", "r²SCAN+SOC single point with band energies (4 atoms, 7×7×7 k-mesh, with a search for the band edges over many further k-points): 14 s on 4 vCPUs (AMD EPYC).", "HSE06+SOC single point with band energies (4 atoms, 6×6×6 k-mesh, bands at 1 k-point): 51 s on 16 vCPUs (AMD EPYC).", "Together these used 18 vCPU-minutes."]}}